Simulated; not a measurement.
{"formula": "MgSe", "space_group": "F-43m", "property": "point defect", "of": {"defect": "Al on Mg's site"}, "method": {"name": "HSE06 supercell at one k-point, with the atoms held where r²SCAN+rVV10 left them after a search in PBEsol, and corrected for its size", "program": "VASP 6.6.1, with our DFT code for the band gap and the permittivities, and pydefect 0.10.1 for the correction"}, "notes": ["Charges from +1 to −1 were calculated, in a supercell of 54 atoms whose images lie 12.6 Å apart. There, at one mean-value k-point, away from Γ, VASP relaxed eleven defect structures with PBEsol, and then, with r²SCAN+rVV10, the best at each charge that the defect held. A relaxation stops, often at its first step in the second functional, once it is predicted to gain under 4 meV more in the first or 8 meV in the second, and that gain is counted. One that runs out of steps may have up to 50 meV left. The size correction (after Kumagai and Oba) uses a static permittivity of 6.6.", "Only the nearest neighbours are listed, so longer bonds may be left out.", "The remaining notes are on the crystal's structure and ground state.", "The gap in r²SCAN+rVV10 is typically 20 to 30% too narrow, by our tests."], "caution": "Some of these results are doubtful; see the notes after them.", "structure": {"cell": {"a": 5.928}, "sites": [["Mg", "4a", 0, 0, 0], ["Se", "4c", 0.25, 0.25, 0.25]], "relaxed_in": "r²SCAN+rVV10", "starting_structure": "a calculated one from the Open Quantum Materials Database"}, "values": {"host_band_gap_eV": 3.67, "stable_charges": null, "transition_levels": [{"charges": "+1/0", "above_valence_band_eV": null, "below_conduction_band_eV": null}, {"charges": "0/-1", "above_valence_band_eV": null, "below_conduction_band_eV": null}]}, "ground_state": {"method": "r²SCAN+rVV10", "program": "our DFT code", "energy_above_hull_meV_per_atom": 24, "magnetic_order": "none"}, "notes_on_the_results": {"notes": ["VASP then ran HSE06 on four of the defect's structures and on the perfect cell, with the atoms held. Those are the states that were stable in r²SCAN or might become so, and the hybrid hasn't tested any other charge. The valence-band top is the perfect cell's highest level, moved by r²SCAN's step from its k-point to the true top, and the gap of 3.7 eV is HSE06's by our DFT code.", "As the Fermi level rises through the gap, the defect's charge seems to go from +1 to 0, then −1. (+1/0) isn't settled: at a charge of 0, the study in r²SCAN, with self-interaction taken out, traps its electron, and the hybrid binds it less than that study does, and by under 0.6 eV if at all, on a structure from that study. Whatever that state's energy, the charges +1 and −1 cross 3.62 eV above the valence-band top and 0.04 eV below the conduction-band bottom, so the donor level is at least that deep. (0/−1) isn't settled: at a charge of 0, the study in r²SCAN, with self-interaction taken out, traps its electron, and the hybrid binds it less than that study does, and by under 0.6 eV if at all, on a structure from that study. The charge of −1 may not be stable at all, since the state at a charge of 0 may lie lower.", "Counting from the valence-band top, the study from r²SCAN+rVV10's energies, in the same gap, has (+1/0) at 3.33 eV. That study's energy at a charge of 0 isn't plain r²SCAN's, whose self-interaction tends to spread a carrier. The trapped electron's energy is taken from its orbital, as calculated in the same structure without that carrier. Not all of that study's levels are settled.", "At a charge of +1, it has 4 Se at 2.43 Å, where Mg had 4 Se at 2.57 Å. At a charge of −1, it has 3 Se at 2.52 Å and 3 Mg at 2.95 to 2.98 Å, where Mg had 4 Se at 2.57 Å (of which 1 Se is now 4.01 Å away), and lies 1.5 Å off the site.", "With self-interaction taken out, the study in r²SCAN traps an electron 0.34 eV from the conduction-band bottom, at a charge of 0. Methods can differ by half an eV or more on such a carrier, even on one structure.", "These further numbers aren't settled. A state at a charge of 0 isn't counted, since a carrier is bound less than in r²SCAN with its self-interaction taken out. If it is counted, then by HSE06's own states, at +1, 0 and −1, (+1/0) lies 0.14 eV inside the conduction band.", "No starting structure put a second electron into the first one's distortion, so a state with two may lie lower than any here, which would deepen its level or add one.", "HSE06 often makes so wide a gap too narrow, by a few tenths of an eV or, in the widest, by over 2 eV, so levels may lie further from one edge or both than is given, and one just inside the true gap may be missed.", "The remaining notes are on the crystal's structure and ground state.", "The crystal lies 24 meV per atom above another structure of this formula, a measured one (COD 9008673) in space group Fm-3m."], "on_the_method": {"known_error": "Twenty donors' levels were 0.13 eV from measured ones on average, but the eight deeper than 0.1 eV were 0.3 off and the worst 1.2."}}, "run_times": {"this_property": ["Our DFT code, r²SCAN single point, 2 runs (2 atoms): 3 s (9×9×9 k-mesh) and 4 s (6×6×6 k-mesh) on 4 vCPUs (AMD EPYC).", "Our DFT code, r²SCAN single point with band energies, 2 runs (2 atoms, 6×6×6 k-mesh): 3 s (bands at 45 k-points) and 5 s (bands at 2 k-points) on 4 vCPUs (AMD EPYC).", "Our DFT code, HSE06 single point with band energies (2 atoms, 5×5×5 k-mesh, bands at 2 k-points): 7 s on 16 vCPUs (AMD EPYC).", "Our DFT code, r²SCAN single point with band energies (2 atoms, 7×7×7 k-mesh, bands at 4 k-points): 3 s on 4 vCPUs (Intel Xeon 6975P-C).", "Our DFT code, r²SCAN DFPT Γ-point phonons, permittivity and Born charges with their ground state (2 atoms, 6×6×6 k-mesh, further k-points of its own for the field's response): 8 s on 4 vCPUs (Intel Xeon Platinum 8488C).", "pydefect, finite-size charge corrections, 17 runs: 2 to 3 s each on 4 vCPUs (AMD EPYC), summing to 39 s.", "Its runs, timed or not, include those on the perfect crystal, and the semilocal search for the defect's structures."]}}